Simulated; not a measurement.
{"conductor": "CuAl2 (θ phase)", "boundary": "(112)[1-10] symmetric tilt boundary", "disorientation_deg": 59, "guest": "F as an interstitial", "series": ["The resistance that guests add to the (112)[1-10] symmetric tilt boundary of CuAl2 (θ phase)", "The resistance that F adds to conductors' grain boundaries"], "method": "Landauer transmission at zero bias between two semi-infinite perfect crystals, from plane-wave PAW DFT in our DFT code, in r²SCAN, PBEsol and LAK (the meta-GGA of Lebeda, Aschebrock and Kümmel), all on one structure. The junction's potential comes from a slab of 276 atoms, with about 15 Å or more of each crystal, k-points that span 38 Å or more, a Gaussian smearing of 0.1 eV and no search for lower electronic states. Each crystal's potential comes from a bulk run of its own. The plane waves fade out smoothly around 570 eV in r²SCAN, 510 eV in PBEsol and 570 eV in LAK. The conductance per area, G, is averaged over the electrons' energies at 300 K, with the atoms at rest, and is summed over 453 inequivalent k-points in r²SCAN, which the program refined. With G₁ and G₂ the perfect crystals' ballistic conductances, the specific resistance is 1/G − (1/G₁ + 1/G₂)/2, a formula that takes the arriving electrons' directions to be randomised. 1 fΩ m² is 10⁻¹⁵ Ω m². Those sizes and methods are of the cell with 1.21 guests per nm². The clean boundary has the same cutoffs, in its own repeat.", "structure_found_by": "The clean boundary is flat, ordered and at 0 K. 14,672 trials on interatomic potentials, ranked by the learned potential PET-MAD, proposed its forms, at the crystal's own composition. r²SCAN relaxed the best in a periodic bicrystal, whose boundaries are about 12 Å apart, and this is the lowest that ended soundly, or the simplest that ties with it. It was then set between two perfect crystals at r²SCAN's lattice, which were held at the offset of that bicrystal's grains, and r²SCAN relaxed the 18 Å between them again, in a slab with about 7 Å or more of each. At 1.21 guests per nm², a learned potential proposed the guest's sites, r²SCAN relaxed 9 of them, and the lowest sound one was taken. Every cell was relaxed as a bicrystal with guests at one of its two boundaries, whose grains could part and slide, and then between perfect crystals as the clean one was. The guests are an ordered array, and not a random one. The dilute guest had no moment over 0.1 μB, so no cell has spin.", "tests": "On 15 ordered grain boundaries in 11 conductors, 25 Å of each crystal in the slab changed the resistance by at most 0.5%. Relaxing a region about 10 Å thicker around each of those boundaries changed its resistance by at most 2%. As a second code, SIESTA with TBtrans repeated 200 of our smaller ordered boundaries in PBEsol, on the same structures and by the same formula. Of those, 95 had a guest, and 183 were drawn at random. It gave no result on 2 more. Our DFT code's whole resistance differed from SIESTA's by a median 1.3%, and by at most 20%. In seven null tests, in which the guest was the host's own atom in a shaken supercell, the resistance came within 1.5% of the clean boundary's, and our margin for a real change is twice that. Without the refined run, what the guests add in the main method moved by a median 0.2% of the clean boundary's resistance, and by at most 3%, in 51 cells of 19 cases. A null test at copper's coherent twin was then 3.6% off, so without that run the margin is 7% at a boundary that reflects under a tenth.", "lab_check": "We found no usable measurement of what a known amount of an impurity adds to a boundary's resistance. On elemental metals' clean boundaries this method missed its lab check, as in earlier studies, since real polycrystals resisted up to several times as much.", "doubts": ["Some of these results are doubtful; see the notes after them."], "the_dilute_site": {"about": "In r²SCAN, PBEsol and RPBE, on r²SCAN's structures, scaled to each method's lattice, at a fixed length and at 0 K. A negative energy favours the boundary over the guest's lowest such site in the bulk. In 20 tests, twice the area moved such an energy by about 0.04 eV on average (3 to 6% of the mean size), and by 0.2 eV at most. The lab check above isn't of these energies.", "sort": "an added atom", "distance_from_the_boundary's_plane_A": 3.67, "segregation_energy_eV": {"r²SCAN": -0.37, "PBEsol": -0.27, "RPBE": -0.28}}, "by_coverage": [{"guests_per_nm2": 1.21, "guests'_spacing_along_their_rows_and_between_those_A": [9.8, 8.5], "doubts": ["Some of these results are doubtful; see the notes after them."], "results": {"r²SCAN": {"specific_resistance_fOhm_m2": 0.708, "conductance_per_fOhm_m2": 0.5837, "perfect_crystal's_ballistic_conductance_per_fOhm_m2": 0.995, "percent_of_channels_reflected": 41.3, "program's_estimate_of_the_k_sum's_error_in_the_conductance_percent": 0.9}, "PBEsol": {"specific_resistance_fOhm_m2": 0.632, "conductance_per_fOhm_m2": 0.6229, "perfect_crystal's_ballistic_conductance_per_fOhm_m2": 1.03, "percent_of_channels_reflected": 39.4, "program's_estimate_of_the_k_sum's_error_in_the_conductance_percent": 0.8}, "LAK": {"specific_resistance_fOhm_m2": 0.738, "conductance_per_fOhm_m2": 0.5668, "perfect_crystal's_ballistic_conductance_per_fOhm_m2": 0.974, "percent_of_channels_reflected": 41.8, "program's_estimate_of_the_k_sum's_error_in_the_conductance_percent": 0.8}}, "clean_boundary's_specific_resistance_fOhm_m2": {"r²SCAN": 0.588, "PBEsol": 0.516, "LAK": 0.612}, "added_resistance_fOhm_m2": {"r²SCAN": 0.12, "PBEsol": 0.116, "LAK": 0.126}, "added_as_percent_of_the_clean": {"r²SCAN": 20, "PBEsol": 23, "LAK": 21}, "agreement": "All 3 methods with a value have it raise the resistance, by 20% to 23%.", "in_r²SCAN": {"guest's_neighbours_within_1.25_times_its_shortest_bonds_A": {"Al": [1.78, 1.79]}, "widening_over_the_clean_boundary_A": 0.1, "grains'_slide_from_the_start_A": 0.05, "largest_change_in_a_distance_under_3.5_A_from_the_start_A": 0.07, "guest's_Bader_charge_e": "left out, as the program doubted its basins"}, "notes_on_the_results": {"doubts": ["In r²SCAN and PBEsol and LAK this cell or the clean one lacks the second, refined self-consistent run, so their difference is less sure."]}}], "the_boundary": {"about": "In r²SCAN, for the clean boundary in the periodic bicrystal. A bond joins unlike atoms within 3.2 Å. An atom is disturbed if its neighbours lie, as a root mean square, over a tenth of the shortest bond from their places in either grain. So small an energy is sensitive to the k-points. ", "lattice_constants_A": [6.001, 6.001, 4.8], "energy_J_m2": 0.232, "excess_volume_A3_per_A2": 0.06, "repeat's_area_A2": 82.8, "the_boundary's_plane_is": "no mirror or glide plane", "disturbed_atoms_per_nm2": 41.1, "net_bonds_missing_per_nm2": -7.3, "shortest_distances_A": {"bicrystal": {"Al–Al": 2.61, "Al–Cu": 2.39, "Cu–Cu": 2.39}, "bulk": {"Al–Al": 2.7, "Al–Cu": 2.56, "Cu–Cu": 2.4}}}, "structure_at_1.21_guests_per_nm2": {"guest's_place_among_the_atoms_between_counted_from_0": 32, "repeat_in_the_plane_A": [[8.4873, 4.8752, 0.0], [0.0, 9.7504, 0.0]], "lower_crystal": {"fills_the_heights_below_A": 3.463, "vectors_A": [[0.0, 4.8752, 0.0], [-8.4873, 0.0, 0.0], [4.2436, -1.1814, 2.089]], "atoms_A": [["Cu", 3.226, 4.827, 5.885], ["Cu", 3.226, 3.645, 7.974], ["Al", 1.105, 8.441, 6.55], ["Al", 5.348, 4.907, 7.309], ["Al", 3.997, 7.264, 5.885], ["Al", 2.456, 6.083, 7.974]]}, "atoms_between_A": [["Cu", 3.232, 10.88, 3.788], ["Al", 2.472, 3.572, 3.797], ["Cu", 3.23, 6.005, 3.798], ["Al", 2.465, 8.444, 3.797], ["Cu", 7.469, 10.889, 3.778], ["Al", 8.24, 13.325, 3.782], ["Cu", 7.468, 6.008, 3.775], ["Al", 8.242, 8.45, 3.779], ["Al", 5.357, 4.753, 4.467], ["Al", 5.338, 9.631, 4.46], ["Al", 1.11, 6.085, 5.203], ["Al", 1.106, 1.252, 5.183], ["Cu", 7.452, 9.714, 5.859], ["Al", 6.697, 12.157, 5.869], ["Cu", 7.491, 4.838, 5.876], ["Al", 6.683, 7.3, 5.826], ["Cu", 3.246, 4.824, 5.91], ["Al", 3.984, 7.264, 5.901], ["Cu", 3.214, 9.704, 5.905], ["Al", 3.994, 2.405, 5.867], ["Al", 1.11, 8.408, 6.484], ["Al", 1.105, 3.6, 6.514], ["Al", 5.342, 4.897, 7.318], ["Al", 5.364, 9.779, 7.323], ["Al", 8.281, 10.967, 7.889], ["Al", 7.874, 6.127, 7.95], ["Cu", 7.505, 8.534, 7.983], ["Cu", 7.47, 13.349, 7.987], ["Al", 2.496, 6.04, 8.009], ["Al", 2.82, 10.946, 8.011], ["Cu", 3.241, 8.462, 8.031], ["Cu", 3.195, 3.626, 8.047], ["F", 1.089, 1.035, 8.43], ["Al", 5.337, 7.235, 8.676], ["Al", 5.369, 12.14, 8.691], ["Al", 1.104, 8.133, 9.258], ["Al", 1.08, 3.807, 9.472], ["Al", 6.766, 9.873, 9.888], ["Al", 6.723, 4.88, 9.969], ["Al", 3.905, 9.665, 10.119], ["Al", 3.875, 4.774, 10.166], ["Cu", 3.236, 7.209, 10.224], ["Cu", 3.217, 2.372, 10.219], ["Cu", 7.406, 7.355, 10.221], ["Cu", 7.433, 12.236, 10.336], ["Al", 1.067, 6.096, 11.104], ["Al", 1.169, 1.513, 11.329], ["Al", 5.265, 11.581, 11.462], ["Al", 5.401, 6.563, 11.497], ["Al", 0.335, 8.813, 11.844], ["Cu", 5.833, 9.071, 11.962], ["Al", 8.353, 8.722, 12.016], ["Cu", 6.406, 4.064, 12.259], ["Al", 3.241, 8.378, 12.407], ["Cu", 3.174, 5.939, 12.446], ["Al", 3.154, 3.281, 12.483], ["Al", 7.437, 11.116, 13.067], ["Al", 7.444, 6.136, 13.36], ["Cu", 1.161, 7.366, 13.671], ["Cu", 1.057, 2.518, 13.736], ["Cu", 5.268, 7.417, 13.796], ["Cu", 5.264, 12.274, 13.822], ["Al", 1.629, 4.953, 13.991], ["Al", 1.831, 9.92, 13.996], ["Al", 4.731, 4.963, 14.013], ["Al", 4.576, 9.938, 14.018], ["Al", 7.444, 13.45, 14.609], ["Al", 7.37, 8.724, 14.616], ["Al", 3.18, 7.285, 15.246], ["Al", 3.166, 2.46, 15.269], ["Cu", 1.07, 8.544, 15.931], ["Al", 0.272, 6.167, 15.978], ["Cu", 1.03, 3.67, 15.977], ["Al", 0.266, 1.265, 15.982], ["Cu", 5.275, 8.573, 15.986], ["Al", 6.091, 11.045, 16.003], ["Al", 6.074, 6.181, 16.018], ["Cu", 5.294, 3.684, 16.02], ["Al", 3.161, 9.857, 16.641], ["Al", 3.162, 4.991, 16.645], ["Al", 7.425, 13.36, 17.422], ["Al", 7.403, 8.489, 17.437], ["Cu", 1.043, 9.743, 18.052], ["Al", 1.808, 7.306, 18.054], ["Cu", 1.041, 4.873, 18.068], ["Al", 1.805, 2.434, 18.064], ["Al", 4.506, 7.319, 18.072], ["Al", 4.508, 12.19, 18.076], ["Cu", 5.287, 4.881, 18.081], ["Cu", 5.285, 9.759, 18.072], ["Al", 7.41, 11.015, 18.737], ["Al", 7.412, 6.132, 18.738], ["Al", 3.159, 4.798, 19.485], ["Al", 3.16, 9.674, 19.486], ["Cu", 5.284, 6.054, 20.156], ["Al", 6.061, 3.614, 20.17], ["Cu", 5.285, 10.928, 20.156], ["Al", 6.06, 8.489, 20.164], ["Cu", 1.042, 6.051, 20.156], ["Al", 0.273, 3.609, 20.159], ["Cu", 1.041, 1.171, 20.152], ["Al", 0.27, 8.485, 20.155], ["Al", 3.162, 2.425, 20.839], ["Al", 3.162, 7.303, 20.84]], "upper_crystal": {"fills_the_heights_above_A": 21.196, "vectors_A": [[0.0, -4.8752, 0.0], [8.4873, 0.0, 0.0], [-4.2436, 1.1814, 2.089]], "atoms_A": [["Cu", 5.286, 4.863, 18.063], ["Cu", 5.286, 6.045, 20.152], ["Al", 7.408, 1.249, 18.728], ["Al", 3.164, 4.783, 19.486], ["Al", 4.515, 2.426, 18.063], ["Al", 6.056, 3.607, 20.152]]}}, "notes_on_the_results": {"doubts": ["Its disturbed atoms lie in separate layers, or spread over more than 9 Å, so it may include a fault beside the named boundary, and its values are those of the whole.", "Few or none of the search's random starts led straight to this form, so a lower one may well exist."]}, "run_times": ["r²SCAN relaxation between two leads, in our DFT code (179 atoms): 13 s on one H200.", "r²SCAN relaxation of a bicrystal and its third vector, in our DFT code, 2 runs (138 to 139 atoms): 59 to 86 s each on 32 vCPUs (AMD EPYC).", "r²SCAN relaxation between two leads, in our DFT code (180 atoms): 375 s on 32 vCPUs (AMD EPYC 9755).", "r²SCAN transmission in our DFT code, 2 runs (275 to 276 atoms): 31,817 to 32,478 s each on 32 vCPUs (Intel Xeon).", "PBEsol transmission in our DFT code (276 atoms): 16,556 s on 32 vCPUs (Intel Xeon).", "LAK transmission in our DFT code, 2 runs (275 to 276 atoms): 348 to 427 s each on one H100.", "PBEsol transmission in our DFT code (275 atoms): 363 s on one H100."]}